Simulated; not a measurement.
{"formula": "Sr2Ag2Ga", "space_group": "C2/m", "property": "orbital make-up of the electronic states", "method": {"name": "r²SCAN, with Löwdin's projections of the states", "program": "our DFT code", "known_error": "In our tests on 61 crystals, our DFT code and VASP agreed within 0.05 eV on a centre and 1 point on a share nine times in ten, but another choice of orbitals often changes a share by 10 to 60% of itself, and typically moves a centre by 0.1 eV, or by 0.3 for an early metal's d and 0.7 for a metal's p."}, "notes": ["Our DFT code projects the states on free atoms' orbitals, made orthogonal by Löwdin's method, and our own script averages over energy, so counts and shares are approximate.", "A shell's centre is the mean energy of the middle 80% of its filled states, over all its element's atoms, and its marks are the means around their 10% and 90% points. Its count includes its share of the bonds, so a formally empty shell has one too.", "Energies are from the Fermi level, and states are counted down to −12 eV, or −17 for Ga 4s and Ga 4p. A shell may have gaps between its marks, so its centre is a mean and needn't be a level. Weight in a distant band can pull a mark far out, and the centre too.", "Densities of states are of both spins, and are converged to about 5%, except beside narrow peaks and in dips. Those at the Fermi level are averaged over about 0.1 eV, so beside a steep edge they take in its tail.", "The rest of the states lies in shells that aren't named, such as most elements' outer s, or in no orbital, as between the atoms. Most metals' empty p shells aren't projected on, so their neighbours' counts and shares take in part of that weight.", "The empty d shell of Sr is projected on for the shares, and not for the counts.", "The d shell of Sr is wide enough to take in part of the neighbours' states, so its weight at the Fermi level can be too high."], "structure": {"cell": {"a": 11.457, "b": 4.696, "c": 11.644, "beta": 118.04}, "sites": [["Sr", "4i", 0.0131, 0, 0.3401], ["Sr", "4i", 0.1962, 0, 0.1167], ["Ag", "4i", 0.3459, 0, 0.4411], ["Ag", "4i", 0.497, 0, 0.1203], ["Ga", "4i", 0.2742, 0, 0.6444]], "relaxed_in": "r²SCAN", "starting_structure": "a calculated one from the Alexandria database"}, "values": {"filled_shells": {"Ag 4d": {"electrons_per_atom": 9.9, "centre_eV": -5.05, "lower_mark_eV": -5.5, "upper_mark_eV": -4.5}, "Ga 4s": {"electrons_per_atom": 1.6, "centre_eV": -6.04, "lower_mark_eV": -7.6, "upper_mark_eV": -1.8}, "Ga 4p": {"electrons_per_atom": 2.9, "centre_eV": -1.88, "lower_mark_eV": -5.0, "upper_mark_eV": -0.2}}, "states_at_the_fermi_level_per_eV_per_atom": 0.63, "mean_states_per_eV_per_atom_in_ranges_from_the_fermi_level": {"−1.5 to 0 eV": 0.44, "−0.3 to 0 eV": 0.56, "0 to 0.3 eV": 0.76, "0 to 1.5 eV": 0.62}, "shares_at_the_fermi_level_percent": {"Sr 4d": 42, "Ga 4p": 33, "Ag 4d": 3, "Ga 4s": 1, "the rest": 21}, "states_at_the_fermi_level_per_eV_per_atom_of_its_element": {"Sr 4d": 0.66, "Ag 4d": 0.049, "Ga 4s": 0.038, "Ga 4p": 1.05}}, "ground_state": {"method": "r²SCAN", "program": "our DFT code", "energy_above_hull_meV_per_atom": 57, "magnetic_order": "none"}, "notes_on_the_results": {"notes": ["Within 1.5 eV of the Fermi level the density of states, per eV and atom and averaged over about 0.1 eV, is highest (0.79) at +0.20 eV. Within 1.5 eV of the Fermi level it is lowest (0.33) at the lower end of that range."]}, "run_times": {"this_property": ["Our DFT code, r²SCAN single point with density of states, 2 runs (10 atoms, 9×9×9 k-mesh, 16×16×16 k-mesh for the density of states): 2.4 to 2.5 min each on 16 vCPUs (AMD EPYC).", "Of these, the runs added for the analysis of the shells (methods run: r²SCAN) used 40 vCPU-minutes.", "Of these, the runs added for the analysis of the Fermi level (methods run: r²SCAN) used 38 vCPU-minutes.", "A calculation may also rest on runs that weren't added for it."]}}